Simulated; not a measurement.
{"step": "AlCl3* → AlCl2* + Cl*", "covered_by": "Me-amd*, 5 in the cell, or 2.5 a nm²", "abbreviations": {"Me-amd": "N,N'-dimethylacetamidinate, C4H9N2"}, "face": "Al₃Sc(111)", "about": "Part of a network of reactions for the thermal atomic layer deposition of Al3Sc on itself. The slab was cut from the crystal at rev-vdW-DF2's lattice (a = 4.094 Å), and is 7.3 Å thick, with its lowest 50% of atoms held and Al and Sc outermost. In rev-vdW-DF2 it had the lowest surface energy of 9 endings of 5 low-index faces that aren't polar, each in its smallest cell, at chemical potentials midway between those of the film's equilibria with its two neighbouring solids. In rev-vdW-DF2's tests of this slab with Cl, CO and an adatom, a finer k-mesh than the energies' moved an energy of adsorption by up to 0.03 eV (2.3%), a wider cell (where the site was the same) by 0.04 eV (2.8%), and more held layers by 0.11 eV (7.6%), where the percentages are of those energies' mean size.", "method": "Plane-wave PAW DFT in our DFT code. rev-vdW-DF2 made the structures and vibrations, from starts that learned potentials proposed, and r²SCAN+rVV10, optB88-vdW and RPBE are single points on those structures. optB88-vdW is close kin to rev-vdW-DF2, so their agreement shows little. RPBE has no dispersion, so it binds large fragments too weakly, to the slab and to each other. A star marks what is adsorbed. Energies are electronic, with no zero-point energy unless they say so. PET-MAD ran with D3 dispersion. The slab is Al84Sc28, with its lowest 56 atoms held, in a cell of 2.03 nm² by 25 Å, with a dipole correction. Its k-mesh is 2×2 shifted for structures and 2×2 shifted for energies, which are extrapolated from a Gaussian smearing of 0.2 eV. Each energy had a search for lower electronic states. rev-vdW-DF2's also tested for a magnet, and the other methods have spin only where it found one. In a bond or a structure the slab's atoms are marked (s) and the layer's (l), and z is from the slab's highest atom under the layer alone. Atoms count as bonded within 1.22 times the sum of their covalent radii plus 0.1 Å, and hollows of different stacking aren't told apart. Wavenumbers are with the slab held still, so by the reduced mass the stretch of a bond to one of its atoms is too low, by up to about half where that atom is much the lighter. The layer is held still too, so the stretch of a heavy atom's bond to one of its light atoms can be several times too low. The layer's copies are spectators, and whatever the equation names is added to them. Every structure has that same count, which stay whole on the slab but are arranged anew, and its energy is taken against the layer alone, as its own search arranged it, which needn't be the lowest way. What is added can squeeze the spectators into the rest of a small cell, which can cost more than on a wide face at this coverage. Only a metal atom that is added, bare or in a complex, may bond to spectators, and not if one of its ligands is their like. Any other bond to one counts as another species, and so as another step. Whether such a layer would form, or last at a process's temperature, isn't tested here. Each reactant and product is at its lowest found, in a cell of its own with the whole layer. But AlCl3* was sought by landing the free molecule, so a lower form may lie behind a barrier. A path may pass through such a form, and the values still count from the given one.", "the_layer_alone_in_rev-vdW-DF2": {"copies_by_their_bonds": {"N to 1 Al; N to 1 Sc": 2, "C to 1 Al and 1 Sc; N to 1 Al and 1 Sc (×2)": 2, "C to 1 Sc; N to 1 Al and 1 Sc (×2)": 1}}, "search": "The learned potential PET-MAD began 18 scans and 40 guesses with the bonds half made, tried tops in 64 further arrangements of the spectators, and refined the lowest. DFT tried 3 of its lowest paths, and a lower one may exist. Moves between sites, of the spectators too, are taken to be faster than the step.", "known_errors": ["Against 15 barriers of small molecules on Ru, Rh, Ir and NiAl, derived from measurements (three are those of functionals that match molecular beams, one of them RPBE), the mean absolute error was 0.41 eV (46% of the mean size) in rev-vdW-DF2, 0.50 (55%) in r²SCAN+rVV10, 0.35 (39%) in optB88-vdW and 0.16 (18%) in RPBE. On average rev-vdW-DF2 put the 7 from the gas 0.56 eV (77%) too low, the 5 splittings on the surface 0.29 eV (31%) too low and the 3 recombinations 0.28 eV (22%) too high. In rev-vdW-DF2, 29 differences between them of over 0.2 eV (0.87 on average) were 58% off, and 86% had the right sign. So rev-vdW-DF2 missed our pass mark (0.2 eV and 25%, with differences under 50% off and 85% right in sign). RPBE met it. Trends between faces are barely tested. No measured case had a halogen, a precursor or a large ligand, or was on Mo or a silicide.", "In all 26 whole reactions that were checked against tabulated enthalpies (of metal halides, carbonyls and RuO₄), all four methods put the way from the gaseous precursor to the film too far uphill, by a mean 1.6 to 1.9 eV a molecule (47% to 57% of the mean size). Their spread doesn't show this error, and how it's shared among the steps is unknown.", "That check is of clean faces. Among spectators only two values were checked, water's binding among O on Ru and CO's barrier to burning among O on Rh (with 0.44 of a layer, against the measured 0.5), and the mean absolute error was 0.18 eV (20% of the mean size) in rev-vdW-DF2, 0.33 (37%) in r²SCAN+rVV10, 0.18 (21%) in optB88-vdW and 0.27 (30%) in RPBE. These are too few for a pass.", "A lower arrangement may exist. A fragment that is no step's reactant has seldom had such a start.", "Of 161 random states and tops on covered faces, a search twice as long from another seed found one lower by over 0.1 eV for 29 (18%), by 1.12 eV at most, and only a higher one for 25. It found one for 1 of the 2 that had none.", "In 14 random cases with no spin in the narrower cells, VASP's r²SCAN+rVV10 gave the saddles' heights over their two ends within 0.008 eV of this program's on average (1.0% of their mean size), and 0.04 eV at worst."], "outcome": "The top is a saddle that was converged on DFT's forces, with a negative curvature along its mode. DFT relaxations from its two sides gave the structures before and after it. Those could stop at 0.05 eV/Å, so either may be a shelf and no true minimum.", "top_above_the_reactants_eV": {"covered": {"rev-vdW-DF2": 0.43, "r²SCAN+rVV10": 0.65, "optB88-vdW": 0.46, "RPBE": -0.5, "range": "1.15 eV, 225% of their mean size (0.22 eV without RPBE)"}, "clean": {"rev-vdW-DF2": 0.08, "r²SCAN+rVV10": 0.13, "optB88-vdW": 0.09, "RPBE": 0.12}}, "top_above_the_free_molecule_eV": {"covered": {"rev-vdW-DF2": -1.39, "r²SCAN+rVV10": -1.37, "optB88-vdW": -1.5, "RPBE": -0.22, "range": "1.28 eV, 114% of their mean size (0.13 eV without RPBE)", "signs": "agree"}, "clean": {"rev-vdW-DF2": -1.72, "r²SCAN+rVV10": -1.72, "optB88-vdW": -1.75, "RPBE": -0.78}}, "rise_of_the_top_from_the_clean_face_eV": {"rev-vdW-DF2": 0.33, "r²SCAN+rVV10": 0.35, "optB88-vdW": 0.25, "RPBE": 0.57, "range": "0.32 eV, 85% of their mean size (0.10 eV without RPBE)", "signs": "agree"}, "entrance": "PET-MAD pressed the molecule through the layer onto the slab and lifted it off in several ways, and DFT relaxed only the highest point of the lowest one or two, with the height of its centre held and springs that keep its bonds from stretching far, which can raise it. A point whose layer then moved by over 0.8 Å is passed over, so the easiest way in may be lower. It lay 5.8 Å from the slab, and at -0.24 eV against the free molecule in rev-vdW-DF2. So no clear barrier over the gas was seen, but the potential may hide one further in. The layer moved by up to 0.5 Å in that relaxation, so a point further in may lie higher.", "rates": {"about": "By transition-state theory, at kT/h over the highest in free energy of the top and the two sides, with no tunnelling, diffusion or count of equivalent paths. Where two fragments meet, a constant is per site, and is to be multiplied by both coverages. The adsorbate's atoms vibrate harmonically on a rigid slab, with imaginary modes and those under 50 cm⁻¹ raised to that, which understates the entropy of what is loosely bound. They leave out the layer's own vibrations and the entropy of its arrangements. The products apart have no energy here, so no rise to them is counted.", "°C": [200, 300, 400], "forward": {"rev-vdW-DF2_zero_point_change_to_the_top_eV": -0.02, "rev-vdW-DF2_prefactor_over_the_top_at_300_°C_per_s": "5.5e+12", "log10_rate_constant_per_s": {"rev-vdW-DF2": [8.4, 9.2, 9.7], "r²SCAN+rVV10": [6.0, 7.2, 8.1], "optB88-vdW": [8.1, 8.9, 9.5], "RPBE": [13.0, 13.1, 13.1], "range": [7.0, 5.9, 5.0], "range_without_RPBE": [2.4, 2.0, 1.6]}}, "from_the_gas": {"about": "Of an ideal gas that is trapped at every collision, and then either leaves or takes this step, on 15 sites a nm². It assumes a free way to where the path begins, which may be a ready hole in the layer, so the real chance may be orders of magnitude lower.", "collisions_per_site_and_s_at_10_Pa": [7000.0, 6400.0, 5900.0], "log10_chance_per_collision_if_the_way_in_is_free": {"rev-vdW-DF2": [0.0, 0.0, 0.0], "r²SCAN+rVV10": [0.0, 0.0, 0.0], "optB88-vdW": [0.0, 0.0, 0.0], "RPBE": [-7.1, -6.3, -5.7], "range": [7.1, 6.3, 5.7], "range_without_RPBE": [0.0, 0.0, 0.0]}}}, "in_rev-vdW-DF2": {"apart": {"AlCl3*": "Al to 1 Al and 1 Sc; Cl to 1 Sc"}, "along_the_path": {"before": {"eV_against_the_top_on_the_structures_mesh": -0.25, "parting_Al1–Cl3_Å": 2.2, "bonded": "Al to 1 Al and 1 Sc; Cl to 1 Sc"}, "top": {"eV_against_the_top_on_the_structures_mesh": 0.0, "parting_Al1–Cl3_Å": 3.31, "bonded": "Al to 2 Al and 1 Sc; Cl to 1 Sc (×2)"}, "after": {"eV_against_the_top_on_the_structures_mesh": -0.19, "parting_Al1–Cl3_Å": 4.3, "bonded": "Al to 2 Al and 1 Sc; Cl to 1 Sc (×2)"}}, "at_the_top": {"bonds_to_the_slab_Å": {"Al1–Al(s)": [2.6, 2.88], "Al1–Sc(s)": [2.96], "Cl3–Sc(s)": [2.48], "Cl4–Sc(s)": [2.78]}, "own_bonds_Å": {"Al1–Cl2": 2.17, "Al1–Cl4": 2.27}, "bader_charge_e": -1.47, "bader_charges_e": {"Al1": 0.93, "Cl2": -0.83, "Cl3": -0.73, "Cl4": -0.85}, "work_function_eV": {"the_layer_alone": 2.73, "with_it": 2.92}, "wavenumbers_cm-1": "31 49 64 72 89 103 111 141 187 210 336 453", "to_the_nearest_spectators_Å": ["Cl3–H(l) 2.57", "Cl3–H(l) 2.71", "Cl3–H(l) 2.79"], "structure_Å": "Al1 0.00 0.00 1.81; Cl2 -1.05 -0.53 3.64; Cl3 -2.11 2.56 1.92; Cl4 2.18 -0.08 2.47; Sc(s) 2.06 -0.12 -0.31; Al(s) -0.02 1.80 -0.43; Al(s) -0.70 -1.20 -0.38; Sc(s) -2.33 3.55 -0.34; H(l) -4.35 1.30 1.88; H(l) 0.34 3.53 2.56; H(l) -3.14 4.77 3.28"}}, "notes": ["Some of the clean face's values are from a cell of another width.", "Where a top lies below the reactants or the products, the barrier is only the rise to the higher of those.", "In RPBE the reactant lies above the free molecule at this structure, so barriers and rates from that state mean little there."], "doubts": ["Some of these results are doubtful; see the notes after them."], "notes_on_the_results": {"doubts": ["On a rigid slab the saddle has no imaginary mode, so its lowest one is left out of the rates."]}, "run_times": ["a search for a fragment's layers with the learned potential PET-MAD (247 atoms): 7,625 s on 16 vCPUs (AMD EPYC).", "anneals by molecular dynamics, and relaxations with a learned potential, and not DFT (187 atoms): 129 s on one shared H100.", "relaxations with a learned potential, and not DFT (187 atoms): 2 s on one shared H100.", "rev-vdW-DF2 relaxation of a slab in our DFT code, 5 runs (187 atoms): 319 to 645 s each on 16 vCPUs (AMD EPYC).", "rev-vdW-DF2 single point on a slab in our DFT code, with a search for lower electronic states, 4 runs (187 to 191 atoms): 49 to 371 s each on 16 vCPUs (AMD EPYC, Intel Xeon).", "a search for a fragment's poses with the learned potential PET-MAD (116 atoms): 806 s on 16 vCPUs (Intel Xeon).", "a search for a step's saddles with the learned potential PET-MAD, 2 runs (116 to 191 atoms): 506 to 1,955 s each on 16 vCPUs (AMD EPYC, Intel Xeon).", "a search for a fragment's poses among spectators with the learned potential PET-MAD (191 atoms): 2,198 s on 16 vCPUs (Intel Xeon).", "rev-vdW-DF2 search for a saddle and its ends in our DFT code, with the learned potential PET-MAD choosing the steps (191 atoms): 1,932 s on 16 vCPUs (Intel Xeon).", "r²SCAN+rVV10 single point on a slab in our DFT code, with a search for lower electronic states, 2 runs (187 to 191 atoms): 136 to 193 s each on 16 vCPUs (AMD EPYC).", "optB88-vdW single point on a slab in our DFT code, with a search for lower electronic states, 2 runs (187 to 191 atoms): 51 to 100 s each on 16 vCPUs (AMD EPYC).", "RPBE single point on a slab in our DFT code, with a search for lower electronic states, 2 runs (187 to 191 atoms): 33 to 47 s each on 16 vCPUs (AMD EPYC, Intel Xeon).", "rev-vdW-DF2 force constants of an adsorbate by finite differences in our DFT code (191 atoms): 574 s on 16 vCPUs (AMD EPYC)."]}